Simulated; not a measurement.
{"formula": "BaCr2S4", "space_group": "Pmmn", "property": "lattice thermal conductivity", "of": {"temperature_K": 600}, "method": {"name": "the phonons' Boltzmann equation with three-phonon, four-phonon and isotope scattering but none by spins, and wave-like tunnelling between branches, on forces from r²SCAN", "program": "The DFT code, phono3py 4.13 and FourPhonon 1.3, with our own scripts for the force constants", "known_error": "In our test of r²SCAN near 300 K on 44 crystals that are bonded in three dimensions, it lay typically 13% above single crystals' measured values and 50% above polycrystals', and one in ten was off by a factor of 2. None of those was a metal or a magnet, or held hydrogen."}, "notes": ["The crystal is taken as perfectly ordered, and any mixing of its elements on one kind of site, as in a solid solution, would usually lower the conductivity, and greatly if their masses differ widely.", "The conductivity is a mean over directions, for the perfect lattice as it is at 0 K, whether or not that survives to this temperature.", "The force constants were fitted to the forces in 50 randomly displaced supercells, with Born charges found by perturbation theory with PBEsol+U, on the crystal as relaxed in that, with a U of 2.8 eV on Cr.", "The forces are those of the antiferromagnetic state that was calculated, at 0 K. Heat that the spins carry is left out, and so is their scattering of phonons. That scattering would lower the lattice's part, above all where the spins are disordered. In our test at 300 K, MnF₂, MnO and MnTe, and NiO and Fe₂O₃ with a U, came out at 0.7 to 1.4 times their measured conductivities, but Cr₂O₃ at 3.4 times.", "The strongest bonds set the cubic forces' share, which says little of a loosely held atom.", "The carriers' medians are weighted by the heat that each mode carries, and that of the free path needn't be the product of the other two. These medians follow whichever modes still carry the heat, so more scattering can raise them.", "The carriers' speed along a direction is only its part that way, and the figures that name no direction are of the mean.", "Branches are counted from the lowest at each wavevector.", "The phonons' mesh has 189 wavevectors, and a listed mode's share of the heat is that of all its equivalent wavevectors together. The modes nearest Γ also stand for the longer waves that the mesh misses, so their shares, and those of the lowest frequencies, depend on the mesh.", "Tunnelling between branches is in the conductivity, and is left out of the shares of the heat and of the medians.", "An element's sites are numbered in the order in which the structure lists them.", "The heat capacity and the diffusivity too are the vibrations' alone.", "Wavevectors q are in the reciprocal axes of the conventional cell.", "The remaining notes are on the crystal's structure and ground state.", "r²SCAN can choose the wrong magnetic order, or give one to a crystal that really has none."], "caution": "The crystal's structure or ground state is in some doubt; see the notes after the results.", "structure": {"origin_choice": 2, "cell": {"a": 7.128, "b": 14.455, "c": 6.19}, "sites": [["Ba", "2a", 0.25, 0.25, 0.1391], ["Ba", "2b", 0.25, 0.75, 0.4689], ["Cr", "4c", 0, 0, 0], ["Cr", "4e", 0.25, 0.0019, 0.4971], ["S", "4e", 0.25, 0.0891, 0.826], ["S", "4e", 0.25, 0.5875, 0.1615], ["S", "8g", 0.001, 0.5905, 0.6662]], "relaxed_in": "r²SCAN", "starting_structure": "a guess, made by putting other elements into another crystal's structure, and relaxing or resizing it with learned potentials"}, "values": {"conductivity_W_per_m_K": 3.0, "conductivity_by_axis_W_per_m_K": {"a": 3.6, "b": 1.6, "c": 3.9}, "isotopically_pure_conductivity_W_per_m_K": 3.1, "conductivity_in_100_nm_grains_W_per_m_K": 2.5, "conductivity_by_axis_within_one_100_nm_grain_W_per_m_K": {"a": 3.1, "b": 1.1, "c": 3.2}, "frequency_below_which_heat_is_carried_in_100_nm_grains_cm-1": {"50%": 105, "90%": 202}, "percent_of_heat_by_the_lowest_three_branches_in_100_nm_grains": 23, "lattice_thermal_diffusivity_mm2_per_s": 1.7, "isochoric_heat_capacity_MJ_per_m3_K": 1.77, "heat_carriers": {"median_free_path_nm": 11, "median_speed_km_per_s": 2.8, "median_lifetime_ps": 4.4, "percent_of_heat_capacity_that_carries_half_the_heat": 2.7}, "heat_carriers_along_the_best_direction": {"median_speed_km_per_s": 2.3, "median_lifetime_ps": 3.8, "percent_of_heat_capacity_that_carries_half_the_heat": 1.9}, "heat_carriers_along_the_worst_direction": {"median_speed_km_per_s": 2.1, "median_lifetime_ps": 9.4, "percent_of_heat_capacity_that_carries_half_the_heat": 0.19}, "frequency_below_which_heat_is_carried_cm-1": {"50%": 88, "90%": 197}, "percent_of_heat_by_frequency_cm-1": {"0 to 25": 7, "25 to 50": 29, "50 to 75": 11, "75 to 100": 7, "100 to 125": 11, "125 to 150": 8, "150 to 175": 9, "175 to 200": 9, "200 to 225": 4, "over 225": 4}, "percent_of_heat_by_branch": {"1": 8, "2": 15, "3": 8, "4": 4, "5": 10, "6": 2, "7 to 84": 53}, "modes_that_carry_the_most_heat": [{"branch": 3, "at": "q = (0, 0, 1/9)", "equivalent_wavevectors": 2, "frequency_cm-1": 32, "speed_km_per_s": 5.1, "lifetime_ps": 35, "percent_of_heat": 3.4}, {"branch": 5, "at": "q = (0, 1/3, 0)", "equivalent_wavevectors": 2, "frequency_cm-1": 41, "speed_km_per_s": 5.0, "lifetime_ps": 20, "percent_of_heat": 2.9}, {"branch": 2, "at": "q = (0, 1/3, 1/9)", "equivalent_wavevectors": 4, "frequency_cm-1": 31, "speed_km_per_s": 3.1, "lifetime_ps": 29, "percent_of_heat": 2.3}, {"branch": 2, "at": "q = (1/7, 1/3, 1/9)", "equivalent_wavevectors": 8, "frequency_cm-1": 37, "speed_km_per_s": 2.8, "lifetime_ps": 19, "percent_of_heat": 2.1}, {"branch": 3, "at": "q = (1/7, 0, 0)", "equivalent_wavevectors": 2, "frequency_cm-1": 35, "speed_km_per_s": 4.5, "lifetime_ps": 19, "percent_of_heat": 1.8}, {"branch": 2, "at": "q = (0, 0, 1/9)", "equivalent_wavevectors": 2, "frequency_cm-1": 19, "speed_km_per_s": 3.0, "lifetime_ps": 48, "percent_of_heat": 1.7}, {"branch": 3, "at": "q = (1/7, 0, 1/9)", "equivalent_wavevectors": 4, "frequency_cm-1": 46, "speed_km_per_s": 4.1, "lifetime_ps": 13, "percent_of_heat": 1.6}, {"branch": 2, "at": "q = (1/7, 0, 0)", "equivalent_wavevectors": 2, "frequency_cm-1": 21, "speed_km_per_s": 3.1, "lifetime_ps": 36, "percent_of_heat": 1.5}], "heat_capacity_weighted_anharmonic_linewidth_percent_of_frequency": 1.9, "cubic_forces_at_classical_thermal_displacements_percent_of_harmonic": 23, "four_phonon_percent_of_heat_carrying_phonons_scattering": 8, "tunnelling_percent_of_conductivity": 9}, "ground_state": {"method": "r²SCAN", "program": "dft", "energy_above_hull_meV_per_atom": 0, "magnetic_order": "antiferromagnetic", "kind_of_order_is_decided_in_this_method": false}, "notes_on_the_results": {"notes": ["The conductivity would be 8% higher without four-phonon scattering, and 1% higher in the relaxation-time approximation.", "Our own correction for the longest sound waves, which phono3py's mesh samples poorly, gives 10% of the conductivity.", "The grains' walls are taken to scatter every phonon. The conductivity in grains includes 0.28 W/(m K) of tunnelling, which was calculated again with the walls' scattering added to the modes' widths. The values by axis within one grain include tunnelling.", "Tunnelling isn't calculated again for the mean values without four-phonon scattering and with one isotope of each element, but is held at 0.28 W/(m K).", "By the fitted force constants, the lowest optical mode at Γ is 37 cm⁻¹, moving the atoms mostly along a, with 54% of its kinetic energy on S (20% on S3 and 17% on S1) and 46% on Cr (26% on Cr1 and 20% on Cr2); and the lowest mode of the waves that double the cell, at q = (0, 1/2, 0), is 23 cm⁻¹, moving the atoms mostly along a, with 39% of its kinetic energy on S (18% on S3 and 11% on S1), 32% on Cr (17% on Cr1 and 15% on Cr2) and 29% on Ba (15% on Ba1 and 15% on Ba2). Under 40 cm⁻¹ the fit can be off by tens of cm⁻¹, and can hide a weak instability. A mode can be low because its atoms are heavy, so these shares needn't show which atom is held most loosely.", "A separate calculation of its harmonic spectrum, by frozen waves, found no imaginary mode at its own wavevectors.", "The remaining notes are on the crystal's structure and ground state.", "The magnetic order is undecided, since the lowest states are too close to rank with confidence.", "The gap depends on the order: in r²SCAN and on the same k-points, another state, with a net moment of 6.0 μB per formula unit, has a gap that is 0.25 eV narrower.", "Without a U, the gap in r²SCAN of a compound with moments on an open d shell can be several times too narrow."]}, "run_times": {"this_property": ["Drawing of randomly displaced supercells: 2 s on 4 vCPUs (AMD EPYC).", "r²SCAN single point, 54 runs (spin-polarised): from 21 s (112 atoms, 2 k-points) to 2.6 min (140 atoms, 8 k-points) on 16 vCPUs (AMD EPYC), summing to 49 min.", "PBEsol+U single point (28 atoms, 18 k-points, spin-polarised): 26 s on 4 vCPUs (AMD EPYC).", "PBEsol+U single point (28 atoms, 64 k-points, spin-polarised): 24 s on 16 vCPUs (AMD EPYC).", "PBEsol+U relaxation (28 atoms, 18 k-points, spin-polarised, 5 steps): 20 s on 16 vCPUs (AMD EPYC).", "PBEsol+U single point with band energies, 3 runs (28 atoms, 64 k-points, spin-polarised): from 40 s (bands at 43 k-points) to 48 s (bands at 45 k-points) on 16 vCPUs (AMD EPYC), summing to 2.1 min.", "PBEsol+U DFPT permittivity and Born charges with their ground state (28 atoms, 48 k-points, further k-points of its own for the field's response, spin-polarised): 4.5 min on 16 vCPUs (AMD EPYC).", "phono3py and FourPhonon, phonon Boltzmann transport with three-phonon scattering and randomly sampled four-phonon processes, after a fit of force constants to given forces (28 atoms, 189 three-phonon q-points): 6.1 min on 16 vCPUs (AMD EPYC).", "Together these used 17 vCPU-hours."]}}